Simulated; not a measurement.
{"formula": "Ca2GaIrO6", "space_group": "C2/m", "property": "band gap and magnetic moments under pressure", "method": {"name": "r²SCAN, from cells of slightly less and more volume with the shape and atoms relaxed, at 0 K", "program": "dft", "known_error": "In our tests of r²SCAN on nine mostly stiff crystals without moments, the gap's dE/d ln V was on average 1.0 eV from the measured one and its dE/dP 7 meV per GPa, though a soft crystal's error per GPa can be many times that, and those tests say nothing of a magnet's slopes."}, "notes": ["The remaining notes are on the crystal's structure and ground state.", "The ground state's two gaps alone don't show whether spin–orbit coupling has inverted the bands.", "With spin–orbit coupling a gap in r²SCAN is usually too narrow, unless the bands are inverted, so it needn't be nearer the real one than the gap without.", "The magnetic orders were compared without spin–orbit coupling, which is strong on Ir, and can change which is lowest.", "r²SCAN can choose the wrong magnetic order, or give one to a crystal that really has none."], "caution": "Some of these results are doubtful; see the notes after them.", "values": {"gap_slope_with_pressure_meV_per_GPa": -4.7, "gap_slope_with_log_volume_eV": 0.86, "least_direct_gap_slope_with_log_volume_eV": 0.69, "log_moment_slope_with_log_volume": 0.28, "hydrostatic_bulk_modulus_GPa": 182}, "structure": {"cell": {"a": 9.365, "b": 5.405, "c": 5.454, "beta": 125.33}, "sites": [["Ca", "4i", 0.2504, 0, 0.7369], ["Ga", "2a", 0, 0, 0], ["Ir", "2d", 0, 0.5, 0.5], ["O", "4i", 0.2487, 0, 0.1538], ["O", "8j", 0.0527, 0.2487, 0.3057]], "relaxed_in": "r²SCAN", "starting_structure": "a calculated one, made by putting other elements into a structure from the Materials Project or the Crystallography Open Database and relaxing it with the learned potential PET-OMat"}, "ground_state": {"method": "r²SCAN", "program": "dft", "energy_above_hull_meV_per_atom": 51, "band_gap_eV": 0.16, "band_gap_with_spin_orbit_eV": 0.06, "magnetic_order": "antiferromagnetic"}, "notes_on_the_results": {"notes": ["With 1% less and more volume (steps of 0.01 in ln V), and the shape and atoms relaxed, in the same magnetic order, the pressure changes by +1.86 and −1.78 GPa, which is a bulk modulus of 182 GPa. Each 1% of volume changes a by 0.32%, b by 0.39% and c by 0.23%, and the angles too.", "The r²SCAN gap changes by −8 meV when squeezed and by +9 meV when stretched, so dE/d ln V is 0.86 eV and dE/dP is −4.7 meV per GPa.", "The least direct gap changes by −7 meV when squeezed and by +7 meV when stretched, so its dE/d ln V is 0.69 eV and its dE/dP is −3.8 meV per GPa.", "The integral of the spin density's size, which is 0.19 μB per atom, changes by −0.29% when squeezed and by +0.28% when stretched, so d ln m/d ln V is 0.28.", "A slope of under 1 eV in the volume is within the method's error, so even its sign is unsure.", "Spin–orbit coupling more than halves the gap in r²SCAN, so these values, which leave it out, may be far off.", "The remaining notes are on the crystal's structure and ground state.", "In its magnetic order, a distortion strains the crystal by up to 0.6% and shifts atoms by up to 0.03 Å, which is averaged out in the structure that is given.", "Without a U, the gap in r²SCAN of a compound with moments on an open d shell can be several times too narrow.", "By the formula's charges, its Ir has four 5d electrons, and in an octahedron spin–orbit coupling usually leaves such an ion with no moment (J = 0). So the real crystal may well have no moments on Ir, and no order of them. In our tests K₂OsBr₆ and Ba₂YIrO₆ kept their moments even with the coupling, though both are really non-magnetic (Warzanowski et al., doi:10.1103/PhysRevB.108.125120, 2023; and Hammerath et al., arXiv:1707.06027, 2017)."]}, "run_times": {"this_property": ["r²SCAN relaxation in a fixed cell, 9 runs (20 atoms, 192 k-points, spin-polarised): from 26 s (2 steps) to 74 s (6 steps) on 16 vCPUs (AMD EPYC), summing to 7.3 min.", "r²SCAN single point with band energies, 3 runs (20 atoms, 192 k-points, spin-polarised): from 51 s (bands at 299 k-points) to 64 s (bands at 279 k-points) on 16 vCPUs (AMD EPYC), summing to 2.8 min.", "Together these used 2.7 vCPU-hours."]}}